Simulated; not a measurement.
{"formula": "Ca4SiN4", "space_group": "P2_1/c", "property": "surface energy and band edges", "of": {"face": "(0 0 1)", "termination": "Ca, with N at 0.92 Å beneath it as cut"}, "method": {"name": "r²SCAN on a slab, with HSE06 for the band edges that are marked so", "program": "dft", "known_error": "In our tests on ten faces, ionisation energies were on average 0.4 eV off in HSE06 and 0.8 in r²SCAN, and up to 1.1 and 1.7 too low (MgO), and seven faces' affinities 0.3 and 0.4 eV off on average, and up to 0.9 and 1.2; the surface energy is untested."}, "notes": ["The band edges are the crystal's own, and leave out the face's states in the gap.", "The cut isn't flat, but goes round some atoms.", "The cut breaks 18.4 Ca–N (2.38 to 2.79 Å) bonds per nm², for the two new faces together.", "The slab is bare and stoichiometric. A learned potential (PET-OMat) chose its cut and starting positions, from which r²SCAN relaxed it, with its middle held. A reconstruction may have been missed.", "The remaining notes are on the crystal's structure and ground state.", "The gap in r²SCAN is typically 20 to 30% too narrow, by our tests."], "caution": "Some of these results are doubtful; see the notes after them.", "values": {"surface_energy_J_per_m2": 1.0, "ionisation_energy_eV": 1.98, "electron_affinity_eV": 0.14, "ionisation_energy_hse06_eV": 2.27, "electron_affinity_hse06_eV": -0.2, "gap_at_face_eV": 0.87, "empty_surface_states_below_conduction_bottom_eV": 0.98, "tensile_surface_stress_averaged_over_directions_N_per_m": 1.0, "outer_atoms_move_out_from_slab_middle_A": {"Ca": -0.2}}, "structure": {"cell": {"a": 9.138, "b": 5.958, "c": 10.952, "beta": 116.29}, "sites": [["Ca", "4e", 0.0459, 0.0805, 0.3787], ["Ca", "4e", 0.149, 0.0776, 0.154], ["Ca", "4e", 0.3548, 0.6514, 0.2317], ["Ca", "4e", 0.4194, 0.244, 0.4563], ["Si", "4e", 0.233, 0.6464, 0.4516], ["N", "4e", 0.0941, 0.7458, 0.5114], ["N", "4e", 0.1626, 0.0684, 0.8256], ["N", "4e", 0.3001, 0.621, 0.8885], ["N", "4e", 0.3984, 0.5306, 0.6047]], "relaxed_in": "r²SCAN", "starting_structure": "a measured one from the Crystallography Open Database", "slab": {"atoms": 108, "thickness_A": 29.5, "surface_cell": {"a": 5.96, "b": 9.14, "gamma": 90.0}}}, "ground_state": {"method": "r²SCAN", "program": "dft", "energy_above_hull_meV_per_atom": 0, "magnetic_order": "none"}, "notes_on_the_results": {"notes": ["The lowest of the face's empty states lies only 1.11 eV under the vacuum level, and so may reach well outside the face.", "The remaining notes are on the crystal's structure and ground state.", "Learned potentials relaxed some other structures of this formula and put them higher, and DFT didn't calculate them, so one may still be lower."]}, "run_times": {"this_property": ["The learned potential PET-OMat, first guess at the structure, which DFT may not use (36 atoms): 9 s on 4 vCPUs (AMD EPYC).", "The learned potential PET-OMat, screening and relaxations of candidate slabs, 4 runs: from 92 s (at most 128 atoms, 1 face) to 7.7 min (at most 128 atoms, 13 faces) on 16 vCPUs, summing to 16 min.", "r²SCAN relaxation in a fixed cell (72 atoms, 6 k-points, cell with vacuum, 6 steps): 77 s on 16 vCPUs (AMD EPYC).", "r²SCAN single point, 3 runs: from 28 s (36 atoms, 24 k-points) to 3.7 min (72 atoms, 20 k-points, cell with vacuum) on 4 vCPUs, summing to 4.6 min.", "r²SCAN relaxation in a fixed cell, 7 runs (cell with vacuum): from 38 s (72 atoms, 6 k-points, 6 steps) to 1.7 min (108 atoms, 12 k-points, 4 steps) on 16 vCPUs (AMD EPYC), summing to 6.9 min.", "r²SCAN single point, 11 runs (cell with vacuum): from 20 s (72 atoms, 6 k-points) to 1.8 min (108 atoms, 20 k-points) on 16 vCPUs (AMD EPYC), summing to 7.9 min.", "r²SCAN single point (36 atoms, 24 k-points): 35 s on 4 vCPUs (AMD EPYC).", "r²SCAN single point with band energies, 5 runs: from 10 s (36 atoms, 24 k-points, bands at 1 k-point) to 3.1 min (108 atoms, 20 k-points, bands at 18 k-points, cell with vacuum) on 16 vCPUs (AMD EPYC), summing to 10 min.", "r²SCAN single point with band energies (36 atoms, 18 k-points, bands at 1 k-point): 21 s on 4 vCPUs (AMD EPYC).", "HSE06 single point (36 atoms, 24 k-points): 36 s on 32 vCPUs (Intel Xeon).", "HSE06 single point, 4 runs (72 atoms, 6 k-points, cell with vacuum): 2.0 to 2.9 min each on 16 vCPUs (AMD EPYC), summing to 10 min.", "Together these used 15 vCPU-hours.", "These runs were for 4 cuts of its faces together."]}}